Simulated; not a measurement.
{"material": "amorphous SiO₂/largely crystalline HfO₂ with an oxide layer of Te, at 10.9×10¹⁴ cations/cm²", "family": "thinner and thicker dipole layers between amorphous silica and largely crystalline hafnia", "design": {"dopant": "Te", "codopant": null, "share": 50, "cations": 12}, "added_cations_1e14_per_cm2": {"Te": 10.88}, "method": "Learned potentials made this structure. NEP89 quenched the two films, and PET-MAD relaxed them, and then, with every mass set to 25 u, melted the middle of the stack at 5000 K, held it at 3200 K for 4.5 ps, cooled it to 1400 K in 9 ps and then to 100 K, and relaxed it. r²SCAN at 500 eV (PAW, Γ point, dipole correction) then relaxed it for up to 12 steps, towards 0.12 eV/Å. Atoms tagged 0 stayed where the potentials put them, and those tagged 2 moved as one body. The undoped stacks' and crystalline oxides' values were calculated beforehand in the DFT code, with the same PAW files. A threshold shift is the vacuum step of a blank, which is the same stack with a layer of HfO₂, less this stack's. The blank's layer has as many cations as this one. What HSE06 adds to the blank is taken from a blank with eight. No cell was tested for whether bonds still join the silica to the hafnia.", "check_against_measurements": "At this dose the method failed its check. With La, Al and Y, mean shifts from the blank were 0.37 V off, where predicting no shift gives 0.29, though the three came out in the measured order. From the stack with no layer, which wasn't the check's zero, they were 0.20 V off. The measured values were interpolated or scaled from other doses, and the other elements and quantities are unchecked at this one. No measured shift was compared for Te.", "limits": "There is no silicon channel, gate metal or fixed charge, and the layer was put at the interface by hand. The potentials have no explicit long-range electrostatics. PET-MAD's energies favour large dipoles more than r²SCAN's do, so it probably exaggerates differences between layers. The slab's free faces can set its gap. The melt's height is fixed by an assumed volume for each oxide, which the added thickness mostly repeats.", "note": "This is one small glass. Its step scatters from glass to glass by 0.6 to 1.2 V, depending on the layer, so only the mean of many is a prediction. A state's shares are as the DFT code divides it among the atoms, and another division would give other shares.", "zero_of_the_shifts": "The blank only adds HfO₂ to HfO₂, which should shift nothing, yet its vacuum step lies 0.41 ± 0.05 V from that of the stack with no layer, for an unknown cause. So the zero of these shifts is unsure by about that much, and those from the blank were mostly more negative than the measured ones.", "threshold_shift_of_all_cells_V": {"mean": -0.941, "standard_error": 0.08, "cells": 128, "mean_from_the_stack_with_no_layer": -0.531}, "r2SCAN": {"vacuum_step_hafnia_less_silica_eV": -0.145, "slab_gap_eV": 2.561, "highest_filled_state_shares": {"O": 0.95, "Si": 0.0, "Hf": 0.05, "Te": 0.0}, "lowest_empty_state_shares": {"O": 0.45, "Si": 0.01, "Hf": 0.0, "Te": 0.54}, "threshold_shift_V": -1.837, "largest_force_left_eV_per_angstrom": 0.073, "dopants": {"Te": {"effective_coordination_number": 3.39, "oxygen_bond_angstrom": 1.937, "share_of_its_oxygens_on_Si": 0.27, "share_of_its_oxygens_on_Hf": 0.23}}, "Si_O_Si_bridges": 43, "oxygens_on_one_Si": 10, "O_O_bonds": 0}, "structure_from_the_learned_potentials": {"cell_angstrom": [10.5, 10.5, 32.0], "elements": "O O O O Si O Si O O O O O Si O O Si Si Si O Si Si O O O Si O Si O O Si O O O Si O O O O O Si Si O O Si O O O O O Si Si O O O O O O Si Si O Si O O O Si Si O O Si O O Si O O Hf Hf O O O O O O O O O Hf Hf O Hf O Hf Hf Hf Hf O O Hf O Hf O O O O O O O O Hf Hf O Hf Hf Hf O O O Hf O O O O O O Hf O Hf O O O O O O Hf Hf O O O Hf O O O O Hf Hf Te O Te O O Te Te O Te O O O O Te O O O Te O O O O Te O O Te O O O O Te Te Te O O O", "tags": "101100001101111010111001000011101101111100010001011101000000111001010010112112121122211212111222212212111212222211222221211211111212212111122212111111111111111111111111111111111111", "positions_angstrom": [[4.038, 8.334, 10.304], [8.443, 6.073, 7.956], [6.086, 5.348, 12.568], [5.349, 9.794, 12.103], [9.724, 2.888, 8.437], [2.887, 0.908, 8.141], [4.263, 3.494, 7.109], [10.034, 6.24, 5.946], [0.837, 9.397, 10.173], [4.452, 4.963, 14.957], [4.219, 4.968, 6.442], [5.192, 5.856, 10.219], [3.524, 1.789, 9.399], [5.849, 8.273, 20.619], [9.777, 7.846, 14.144], [7.697, 0.242, 5.967], [1.6, 2.76, 11.681], [8.454, 5.959, 6.322], [7.354, 1.102, 11.638], [1.064, 5.827, 11.082], [0.727, 8.016, 19.265], [3.634, 6.554, 8.304], [2.22, 6.694, 6.14], [0.696, 1.41, 11.415], [1.938, 1.7, 7.055], [7.77, 4.581, 5.732], [6.352, 8.117, 6.226], [4.83, 7.526, 6.082], [6.666, 3.493, 10.72], [6.893, 10.053, 11.585], [7.86, 5.7, 10.45], [3.028, 2.708, 6.353], [8.922, 8.771, 9.103], [9.115, 5.68, 9.395], [8.655, 2.882, 7.249], [8.904, 2.172, 9.714], [7.139, 4.848, 15.404], [0.84, 6.759, 12.416], [2.804, 2.46, 10.674], [7.946, 2.478, 11.015], [7.491, 9.409, 8.61], [9.236, 10.458, 5.523], [0.541, 7.594, 8.04], [1.054, 10.318, 11.499], [6.641, 9.567, 5.494], [3.904, 3.24, 8.701], [10.012, 4.357, 9.072], [6.78, 9.683, 10.016], [6.643, 8.289, 7.809], [3.873, 6.76, 9.871], [6.42, 5.11, 10.971], [2.658, 10.086, 11.813], [7.672, 0.173, 7.601], [10.497, 9.763, 12.569], [0.144, 10.117, 7.808], [0.609, 8.67, 5.639], [5.844, 3.1, 6.938], [0.024, 8.908, 8.888], [0.727, 7.261, 6.44], [7.322, 1.73, 5.414], [9.244, 9.245, 13.431], [0.944, 4.229, 11.373], [2.529, 6.146, 10.527], [1.306, 0.767, 5.883], [0.179, 10.134, 6.178], [4.086, 9.797, 11.035], [0.671, 2.4, 7.856], [7.933, 9.12, 12.442], [3.73, 6.478, 6.706], [7.495, 7.1, 5.68], [4.404, 0.579, 10.061], [7.357, 3.101, 6.321], [7.657, 5.317, 22.637], [10.329, 1.827, 22.973], [7.477, 7.083, 26.157], [1.269, 3.524, 22.488], [9.056, 1.88, 19.056], [8.625, 1.834, 26.585], [3.621, 1.329, 18.905], [8.951, 3.585, 24.772], [10.424, 0.182, 21.004], [8.253, 7.044, 20.883], [3.375, 5.33, 26.583], [0.977, 3.581, 24.58], [0.938, 8.833, 26.538], [1.204, 0.112, 22.533], [9.101, 1.804, 21.277], [8.626, 8.832, 26.586], [6.502, 3.583, 22.442], [6.226, 3.586, 24.573], [3.884, 8.972, 21.204], [3.877, 1.845, 21.332], [1.507, 7.067, 22.506], [7.478, 3.584, 26.159], [3.381, 8.837, 26.582], [6.185, 8.835, 26.527], [4.817, 8.836, 25.052], [0.559, 7.224, 20.705], [10.069, 8.834, 25.063], [3.38, 1.834, 26.581], [5.761, 5.824, 20.392], [3.696, 3.584, 24.764], [2.128, 2.826, 13.215], [5.113, 5.343, 22.854], [10.354, 8.806, 22.855], [3.701, 7.084, 24.772], [1.202, 7.11, 18.007], [4.816, 1.836, 25.052], [7.48, 0.082, 26.159], [0.936, 1.835, 26.54], [10.068, 1.835, 25.064], [2.23, 3.582, 26.162], [6.513, 0.02, 22.446], [9.843, 8.788, 19.156], [8.95, 7.087, 24.767], [6.18, 5.335, 26.529], [2.23, 7.084, 26.163], [6.227, 7.082, 24.571], [0.979, 7.087, 24.578], [2.395, 1.796, 22.822], [3.7, 0.086, 24.765], [2.4, 5.232, 22.671], [2.61, 3.425, 20.928], [2.235, 0.083, 26.164], [2.398, 8.938, 22.656], [6.566, 7.048, 22.333], [7.602, 1.798, 22.686], [7.906, 3.542, 20.884], [5.099, 1.856, 22.976], [0.933, 5.338, 26.531], [5.147, 3.401, 20.938], [8.623, 5.336, 26.582], [4.814, 5.333, 25.054], [3.84, 5.085, 21.126], [6.184, 1.837, 26.526], [5.055, 8.807, 22.902], [10.373, 5.416, 22.773], [9.123, 5.181, 21.135], [7.632, 8.78, 22.683], [8.953, 0.084, 24.773], [0.979, 0.083, 24.583], [6.228, 0.083, 24.573], [9.131, 8.931, 21.167], [10.064, 5.337, 25.058], [1.141, 7.141, 14.219], [0.364, 1.452, 14.632], [0.49, 3.813, 18.384], [9.758, 5.083, 18.952], [0.028, 4.297, 14.298], [8.576, 4.068, 13.951], [5.021, 6.433, 13.959], [8.302, 2.408, 14.863], [7.239, 1.863, 18.604], [4.107, 8.353, 15.847], [4.226, 7.667, 18.689], [10.309, 6.444, 10.225], [1.672, 8.973, 14.478], [1.992, 0.447, 18.915], [2.082, 9.02, 19.348], [7.173, 3.628, 17.874], [7.913, 0.057, 20.878], [9.297, 1.05, 15.936], [2.551, 0.246, 20.894], [5.092, 0.198, 21.022], [1.562, 4.752, 17.045], [7.426, 1.014, 16.896], [1.326, 3.039, 15.018], [3.307, 6.826, 13.325], [5.312, 5.594, 17.479], [2.945, 6.272, 17.656], [3.264, 7.066, 21.269], [10.422, 3.456, 21.003], [3.004, 5.261, 19.204], [2.188, 10.395, 16.874], [3.201, 9.85, 15.358], [5.786, 4.082, 16.474], [6.023, 7.127, 19.053], [10.328, 2.97, 16.693], [8.828, 3.16, 12.22], [8.732, 10.25, 14.602]]}, "structure_after_r2SCAN": {"cell_angstrom": [10.5, 10.5, 32.0], "elements": "O O O O Si O Si O O O O O Si O O Si Si Si O Si Si O O O Si O Si O O Si O O O Si O O O O O Si Si O O Si O O O O O Si Si O O O O O O Si Si O Si O O O Si Si O O Si O O Si O O Hf Hf O O O O O O O O O Hf Hf O Hf O Hf Hf Hf Hf O O Hf O Hf O O O O O O O O Hf Hf O Hf Hf Hf O O O Hf O O O O O O Hf O Hf O O O O O O Hf Hf O O O Hf O O O O Hf Hf Te O Te O O Te Te O Te O O O O Te O O O Te O O O O Te O O Te O O O O Te Te Te O O O", "tags": "101100001101111010111001000011101101111100010001011101000000111001010010112112121122211212111222212212111212222211222221211211111212212111122212111111111111111111111111111111111111", "positions_angstrom": [[4.072, 8.302, 10.306], [8.443, 6.073, 7.956], [6.132, 5.207, 12.524], [5.37, 9.779, 12.092], [9.724, 2.888, 8.437], [2.887, 0.908, 8.141], [4.263, 3.494, 7.109], [10.034, 6.24, 5.946], [0.856, 9.396, 10.154], [4.784, 4.585, 14.932], [4.219, 4.968, 6.442], [5.206, 5.823, 10.206], [3.551, 1.77, 9.382], [6.337, 8.047, 20.442], [9.797, 7.807, 14.14], [7.697, 0.242, 5.967], [1.653, 2.724, 11.678], [8.454, 5.959, 6.322], [7.377, 1.074, 11.626], [1.088, 5.787, 11.1], [1.219, 7.723, 19.17], [3.634, 6.554, 8.304], [2.22, 6.694, 6.14], [0.725, 1.384, 11.436], [1.938, 1.7, 7.055], [7.77, 4.581, 5.732], [6.352, 8.117, 6.226], [4.83, 7.526, 6.082], [6.699, 3.443, 10.615], [6.918, 10.028, 11.586], [7.865, 5.679, 10.435], [3.028, 2.708, 6.353], [8.922, 8.766, 9.094], [9.124, 5.68, 9.402], [8.655, 2.882, 7.249], [8.94, 2.138, 9.704], [7.46, 4.689, 15.242], [0.892, 6.697, 12.446], [2.812, 2.425, 10.629], [7.966, 2.446, 10.998], [7.491, 9.409, 8.61], [9.236, 10.458, 5.523], [0.541, 7.594, 8.04], [1.09, 10.293, 11.498], [6.641, 9.567, 5.494], [3.904, 3.24, 8.701], [10.012, 4.357, 9.072], [6.786, 9.674, 10.012], [6.643, 8.289, 7.809], [3.89, 6.73, 9.875], [6.437, 5.045, 10.932], [2.695, 10.065, 11.78], [7.672, 0.173, 7.601], [10.544, 9.691, 12.544], [0.144, 10.117, 7.808], [0.609, 8.67, 5.639], [5.844, 3.1, 6.938], [0.024, 8.908, 8.888], [0.727, 7.261, 6.44], [7.322, 1.73, 5.414], [9.282, 9.201, 13.404], [0.97, 4.186, 11.38], [2.541, 6.128, 10.524], [1.306, 0.767, 5.883], [0.179, 10.134, 6.178], [4.121, 9.778, 11.014], [0.671, 2.4, 7.856], [7.961, 9.085, 12.42], [3.73, 6.478, 6.706], [7.495, 7.1, 5.68], [4.435, 0.554, 10.026], [7.357, 3.101, 6.321], [8.179, 5.107, 22.493], [10.857, 1.606, 22.83], [8.005, 6.859, 26.019], [1.791, 3.305, 22.36], [9.536, 1.738, 18.945], [9.153, 1.61, 26.447], [4.012, 1.025, 18.674], [9.479, 3.361, 24.634], [10.921, -0.025, 20.867], [8.745, 6.844, 20.749], [3.903, 5.106, 26.444], [1.505, 3.357, 24.441], [1.466, 8.609, 26.399], [1.71, -0.109, 22.403], [9.61, 1.603, 21.165], [9.154, 8.608, 26.447], [7.007, 3.382, 22.305], [6.754, 3.362, 24.434], [4.371, 8.748, 21.06], [4.38, 1.626, 21.208], [2.029, 6.83, 22.379], [8.005, 3.36, 26.02], [3.909, 8.613, 26.443], [6.713, 8.611, 26.388], [5.345, 8.612, 24.914], [1.08, 6.842, 20.554], [10.597, 8.61, 24.925], [3.908, 1.61, 26.443], [6.25, 5.592, 20.195], [4.224, 3.36, 24.626], [2.328, 2.764, 13.138], [5.638, 5.124, 22.69], [10.873, 8.572, 22.687], [4.229, 6.86, 24.634], [1.685, 6.931, 17.834], [5.344, 1.612, 24.913], [8.008, -0.142, 26.02], [1.464, 1.611, 26.402], [10.596, 1.611, 24.926], [2.758, 3.358, 26.024], [7.003, -0.177, 22.314], [10.347, 8.52, 19.075], [9.477, 6.863, 24.628], [6.708, 5.11, 26.391], [2.758, 6.86, 26.024], [6.755, 6.858, 24.432], [1.507, 6.862, 24.44], [2.92, 1.575, 22.696], [4.228, -0.138, 24.627], [2.933, 4.999, 22.539], [3.11, 3.197, 20.778], [2.763, -0.141, 26.025], [2.907, 8.719, 22.511], [7.075, 6.839, 22.201], [8.124, 1.604, 22.559], [8.392, 3.34, 20.724], [5.623, 1.631, 22.826], [1.46, 5.114, 26.392], [5.652, 3.176, 20.794], [9.151, 5.112, 26.443], [5.342, 5.109, 24.916], [4.338, 4.865, 20.968], [6.712, 1.612, 26.387], [5.572, 8.582, 22.746], [10.9, 5.203, 22.655], [9.647, 5.002, 21.015], [8.129, 8.577, 22.544], [9.481, -0.14, 24.634], [1.507, -0.141, 24.444], [6.756, -0.141, 24.434], [9.607, 8.742, 21.046], [10.592, 5.113, 24.919], [1.112, 7.032, 14.257], [0.627, 1.322, 14.533], [0.977, 3.606, 18.308], [10.242, 4.873, 18.84], [0.384, 4.165, 14.347], [8.912, 4.042, 13.947], [5.096, 6.163, 13.971], [8.658, 2.386, 14.854], [7.709, 1.851, 18.593], [4.304, 8.145, 15.652], [4.696, 7.438, 18.515], [10.326, 6.418, 10.25], [1.838, 8.787, 14.335], [2.394, 0.169, 18.838], [2.549, 8.746, 19.328], [7.67, 3.556, 17.74], [8.397, -0.132, 20.748], [9.585, 0.936, 15.862], [3.038, 0.049, 20.758], [5.58, -0.024, 20.88], [1.998, 4.535, 16.94], [7.791, 0.963, 16.893], [1.653, 2.855, 14.994], [3.341, 6.349, 13.419], [5.735, 5.36, 17.337], [3.399, 6.057, 17.502], [3.786, 6.84, 21.147], [10.918, 3.261, 20.889], [3.439, 5.07, 19.064], [2.42, 10.045, 16.795], [3.374, 9.638, 15.236], [6.201, 3.841, 16.383], [6.489, 6.915, 18.896], [10.749, 2.769, 16.651], [8.822, 3.139, 12.2], [8.805, 10.243, 14.545]]}, "run_times": ["melt and quench of 2 cells with the learned potential PET-MAD, 64 runs (180 atoms): 2,871 to 10,060 s each on 4 vCPUs (AMD EPYC, Intel Xeon).", "r²SCAN relaxation, 128 runs (180 atoms): 181 to 1,734 s each on 16 vCPUs (AMD EPYC, Intel Xeon).", "HSE06 single point, 4 runs (180 atoms): 1,315 to 2,470 s each on 16 vCPUs (Intel Xeon)."]}